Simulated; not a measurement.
{"formula": "Tl4InCl5", "space_group": "I4", "property": "electric field gradients and quadrupole couplings", "method": {"name": "r²SCAN+rVV10", "program": "dft", "known_error": "In our tests on 74 crystals, 83 quadrupole couplings of various elements lay typically 10% from the measured ones, and within 25% four times in five, though small ones can be far off."}, "notes": ["The gradients are for atoms at rest. Vzz is the tensor's principal value of largest size. A coupling is the size of eQVzz/h, for the isotope's tabulated quadrupole moment Q (Stone, IAEA, INDC(NDS)-0833, 2021). A site's number counts its element's sites in the structure's order.", "Spin–orbit coupling is left out, which can move the gradients at and beside Tl and In. In our tests it moved some heavy elements' by next to nothing, and Bi's in Bi₂Se₃ by over half.", "We haven't compared a gradient at Tl with measurement, so the known error doesn't cover it.", "The remaining notes are on the crystal's structure and ground state.", "Without spin–orbit coupling, the gap in r²SCAN+rVV10 of a halide of Tl or Pb is typically about 10% too narrow.", "With spin–orbit coupling a gap in r²SCAN+rVV10 is usually too narrow, so it needn't be nearer the real one than the gap without."], "caution": "Some of these results are doubtful; see the notes after them.", "values": {"sites": {"Tl": {"Vzz_1e21_V_per_m2": 2.75, "asymmetry": 0.87}, "In": {"Vzz_1e21_V_per_m2": -14.1, "asymmetry": 0.0, "isotope": "115In", "quadrupole_coupling_size_MHz": 264, "highest_NQR_line_MHz": 43.9}, "Cl1": {"Vzz_1e21_V_per_m2": 5.16, "asymmetry": 0.0, "Vzz_axis": "along c (towards a neighbouring In)", "isotope": "35Cl", "quadrupole_coupling_size_MHz": 10.2, "highest_NQR_line_MHz": 5.09}, "Cl2": {"Vzz_1e21_V_per_m2": -1.36, "asymmetry": 0.49, "Vzz_axis": "at 89° to its shortest bond (to Tl)", "isotope": "35Cl", "quadrupole_coupling_size_MHz": 2.68, "highest_NQR_line_MHz": 1.4}}}, "structure": {"cell": {"a": 9.791, "c": 6.437}, "sites": [["Tl", "8c", 0.0971, 0.2876, 0], ["In", "2a", 0, 0, 0.4087], ["Cl", "2a", 0, 0, 0.817], ["Cl", "8c", 0.0881, 0.3018, 0.5034]], "relaxed_in": "r²SCAN+rVV10", "starting_structure": "a calculated one from the Alexandria database"}, "ground_state": {"method": "r²SCAN+rVV10", "program": "dft", "energy_above_hull_meV_per_atom": 43, "magnetic_order": "none"}, "notes_on_the_results": {"notes": ["By Löwdin's projections, Cl1's p orbital along the axis of Vzz holds 1.73 electrons, and the two across it 1.84 each on average; Cl2's p orbital along the axis of Vzz holds 1.83 electrons, and the two across it 1.80 each on average. These counts move charge from anions to cations, so they compare only between sites with like neighbours, and to about 0.03 electron. In our tests an imbalance of under 0.2 electron followed the gradient poorly.", "Where the asymmetry is near 1, Vzz's sign and axis say little.", "The remaining notes are on the crystal's structure and ground state.", "The crystal's relaxation moved far from the starting structure."]}, "run_times": {"this_property": ["r²SCAN+rVV10 single point with electric field gradients (10 atoms, 160 k-points): 40 s on 4 vCPUs (Intel Xeon).", "r²SCAN+rVV10 single point (10 atoms, 160 k-points): 64 s on 4 vCPUs (Intel Xeon).", "Together these used 6.9 vCPU-minutes."]}}